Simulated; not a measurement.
{"formula": "Ba2WN3", "space_group": "P-1", "property": "spin–orbit splittings at the band edges", "method": {"name": "r²SCAN with spin–orbit coupling", "program": "dft", "known_error": "In our tests on 11 semiconductors with no atom heavier than tellurium, r²SCAN's split-off energies were typically 5% under the measured ones (in Carrier and Wei, arXiv:cond-mat/0403409), while its gaps are usually too narrow, and its spin splittings have had only one test against measurement (Sakano et al., arXiv:1205.3005)."}, "notes": ["The bands, and so the gap, were made self-consistent with spin–orbit coupling, with no atom moved.", "The crystal has an inversion, which with time reversal keeps every level twofold, so no band's spins are split.", "Coordinates of k are in the reciprocal axes of the conventional cell."], "structure": {"cell": {"a": 6.198, "b": 6.434, "c": 7.248, "alpha": 72.55, "beta": 68, "gamma": 63.55}, "sites": [["Ba", "2i", 0.0787, 0.192, 0.1799], ["Ba", "2i", 0.3423, 0.57, 0.292], ["W", "2i", 0.3552, 0.0601, 0.6888], ["N", "2i", 0.1132, 0.3509, 0.75], ["N", "2i", 0.3178, 0.915, 0.496], ["N", "2i", 0.4099, 0.8373, 0.9103]], "relaxed_in": "r²SCAN", "starting_structure": "a guess, made by putting other elements into a known structure and scaling its cell"}, "values": {"r²SCAN_gap_without_the_coupling_eV": 0.78, "r²SCAN_gap_with_the_coupling_eV": 0.79, "valence_top_at": "near k = (0.12, 0.17, −0.12)", "conduction_bottom_at": "near k = (0.02, −0.33, 0.19)", "valence_spin_splitting_meV": 0, "valence_spin_splitting_coefficient_α_eV_Å": 0, "conduction_spin_splitting_meV": 0, "conduction_spin_splitting_coefficient_α_eV_Å": 0}, "ground_state": {"method": "r²SCAN", "program": "dft", "energy_above_hull_meV_per_atom": 1, "magnetic_order": "none"}, "notes_on_the_results": {"notes": ["Without the coupling, neither edge is a threefold level that lies clear of the other bands, so no split-off energy is given.", "The remaining notes are on the crystal's structure and ground state.", "At its size, the gap in r²SCAN is typically 20 to 40% too narrow, by our tests, and can be under half the real one."]}, "run_times": {"this_property": ["r²SCAN+SOC single point with band energies (12 atoms, 80 k-points, with a search for the band edges over many further k-points): 24 s on 16 vCPUs (AMD EPYC)."]}}